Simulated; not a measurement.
{"material": "amorphous SiO₂/largely crystalline HfO₂ with an oxide layer of 75% Ta and 25% Al", "family": "dipole layers between amorphous silica and largely crystalline hafnia", "design": {"dopant": "Al", "codopant": "Ta", "share": 75}, "added_cations_1e14_per_cm2": {"Al": 1.81, "Ta": 5.44}, "method": "Learned potentials made this structure. NEP89 quenched the two films, and PET-MAD relaxed them, and then, with every mass set to 25 u, melted the middle of the stack at 5000 K, held it at 3200 K for 4.5 ps, cooled it to 1400 K in 9 ps and then to 100 K, and relaxed it. r²SCAN at 500 eV (PAW, Γ point, dipole correction) then relaxed it for up to 12 steps, towards 0.12 eV/Å. Atoms tagged 0 stayed where the potentials put them, and those tagged 2 moved as one body. The undoped stacks' and crystalline oxides' values were calculated beforehand in the DFT code, with the same PAW files. A threshold shift is the vacuum step of a blank, which is the same stack with a layer of HfO₂, less this stack's.", "check_against_measurements": "This method missed its check: for six elements, differences between mean shifts were 0.32 V off, where 0.25 was allowed and predicting no change gives 0.44. That supports a large change's direction, and not its size. The other quantities are unchecked. Measured with Al alone, in other stacks: +40 mV for each 10¹⁴/cm² (Suarez-Segovia et al., IEEE Electron Device Letters), and +0.12 V for 0.56 nm of its oxide (Zheng et al., IEEE Transactions on Electron Devices, 2022).", "limits": "There is no silicon channel, gate metal or fixed charge, and the layer was put at the interface by hand. The potentials have no explicit long-range electrostatics. PET-MAD's energies favour large dipoles more than r²SCAN's do, so it probably exaggerates differences between layers. The slab's free faces can set its gap. The melt's height is fixed by an assumed volume for each oxide, which the added thickness mostly repeats.", "note": "This is one small glass. Its step scatters from glass to glass by 0.6 to 1.2 V, depending on the layer, so only the mean of many is a prediction. A state's shares are as the DFT code divides it among the atoms, and another division would give other shares.", "zero_of_the_shifts": "The blank only adds HfO₂ to HfO₂, which should shift nothing, yet its vacuum step lies 0.26 ± 0.05 V from that of the stack with no layer, for an unknown cause. So the zero of these shifts is unsure by about that much, and those from the blank were mostly more negative than the measured ones.", "threshold_shift_of_all_cells_V": {"mean": 0.017, "standard_error": 0.079, "cells": 126, "mean_from_the_stack_with_no_layer": 0.278}, "r2SCAN": {"vacuum_step_hafnia_less_silica_eV": -2.057, "slab_gap_eV": 3.877, "highest_filled_state_shares": {"O": 0.95, "Si": 0.0, "Hf": 0.05, "Ta": 0.0, "Al": 0.0}, "lowest_empty_state_shares": {"O": 0.36, "Si": 0.0, "Hf": 0.14, "Ta": 0.5, "Al": 0.0}, "threshold_shift_V": 0.767, "largest_force_left_eV_per_angstrom": 0.091, "dopants": {"Al": {"effective_coordination_number": 3.89, "oxygen_bond_angstrom": 1.743, "share_of_its_oxygens_on_Si": 0.75, "share_of_its_oxygens_on_Hf": 0.25}, "Ta": {"effective_coordination_number": 4.78, "oxygen_bond_angstrom": 1.927, "share_of_its_oxygens_on_Si": 0.08, "share_of_its_oxygens_on_Hf": 0.68}}, "Si_O_Si_bridges": 43, "oxygens_on_one_Si": 10, "O_O_bonds": 0}, "structure_from_the_learned_potentials": {"cell_angstrom": [10.5, 10.5, 30.0], "elements": "O Si O Si O O O Si Si Si Si O O O O O O O Si O O O O O O O O Si Si O O O Si Si Si Si O O O O O Si O Si Si O O Si O O O Si Si Si O O Si O O O O O O O O O O Si Si O O Si O O O Hf Hf O O O O Hf Hf O O Hf O O O Hf Hf O Hf O O O O O O Hf Hf Hf O Hf Hf O O O O O O O O O Hf Hf Hf O O O O Hf Hf O O O Hf O O Hf O Hf Hf O Hf O O O O Hf O O O O O O O O Ta Ta O O O Al O Ta O Ta O Ta O Al O Ta O O O O O O", "tags": "00011100100010000111001100100010110000110000111000011111110011111011111012211122112222122111112111222211121111111112222122222211112121212212222211111111111111111111111111", "positions_angstrom": [[5.39, 8.342, 6.095], [2.246, 3.444, 6.179], [2.34, 6.485, 8.163], [2.406, 9.248, 11.643], [9.204, 5.186, 10.994], [6.295, 8.912, 12.854], [1.194, 2.421, 5.461], [0.856, 8.887, 6.678], [7.909, 4.401, 10.37], [4.861, 2.137, 6.794], [2.404, 6.354, 6.534], [0.125, 1.775, 7.786], [9.543, 9.758, 10.88], [1.341, 10.381, 6.24], [5.27, 7.155, 8.411], [6.27, 3.005, 6.806], [5.158, 4.375, 8.654], [3.356, 3.035, 10.431], [2.424, 1.829, 11.087], [4.904, 6.691, 12.634], [3.773, 2.955, 5.887], [7.704, 4.504, 8.689], [8.866, 8.92, 13.344], [4.143, 4.076, 12.868], [3.962, 6.274, 6.165], [1.108, 8.76, 8.275], [2.383, 8.225, 10.373], [6.443, 4.4, 7.658], [5.823, 9.786, 6.709], [7.312, 9.922, 6.12], [7.312, 0.363, 10.576], [1.628, 7.661, 5.939], [7.79, 5.42, 14.637], [6.987, 1.802, 11.205], [0.986, 2.712, 8.766], [5.941, 8.342, 9.266], [6.418, 5.698, 6.666], [5.719, 9.681, 8.338], [2.844, 0.293, 11.287], [0.976, 9.112, 12.394], [4.353, 1.982, 8.345], [0.433, 1.247, 6.283], [5.031, 0.62, 6.235], [8.786, 10.09, 6.673], [9.972, 9.711, 12.464], [5.113, 8.446, 10.619], [3.58, 8.847, 12.673], [1.553, 7.498, 9.177], [9.752, 8.802, 6.41], [9.444, 0.815, 5.821], [1.853, 4.984, 5.844], [2.42, 4.14, 12.68], [0.249, 5.127, 10.479], [4.994, 8.21, 12.211], [1.79, 4.82, 13.973], [2.073, 2.535, 12.504], [7.408, 8.53, 13.961], [5.752, 2.415, 10.413], [0.121, 3.906, 9.414], [8.699, 10.322, 8.288], [7.541, 8.396, 9.623], [6.593, 4.974, 11.104], [7.535, 6.917, 14.133], [0.397, 6.598, 9.819], [1.274, 1.708, 9.982], [2.088, 3.343, 7.778], [1.557, 4.882, 11.447], [8.315, 9.841, 9.807], [4.652, 3.054, 9.475], [8.179, 2.851, 10.877], [6.495, 1.77, 12.775], [5.295, 6.881, 6.809], [4.606, 2.16, 18.183], [7.722, 0.506, 24.534], [7.394, 9.256, 22.721], [5.237, 5.69, 20.405], [5.57, 2.715, 14.206], [8.895, 7.951, 20.245], [10.162, 0.511, 24.484], [4.865, 9.262, 22.525], [8.85, 0.006, 20.166], [3.37, 5.976, 17.017], [1.031, 4.006, 23.01], [2.471, 4.005, 24.536], [4.912, 7.511, 24.483], [8.867, 5.756, 24.11], [7.349, 2.343, 19.12], [7.722, 4.006, 24.539], [2.144, 2.256, 22.722], [1.836, 2.218, 20.281], [5.685, 9.322, 16.951], [10.356, 2.413, 19.482], [8.788, 2.113, 20.604], [3.572, 1.067, 20.414], [2.472, 0.505, 24.536], [10.151, 0.583, 13.359], [6.512, 4.576, 13.928], [0.962, 0.496, 20.913], [7.394, 2.258, 22.723], [3.616, 5.756, 24.111], [3.617, 9.255, 24.11], [6.281, 4.008, 23.011], [9.172, 3.267, 17.377], [8.909, 5.876, 20.63], [7.269, 9.186, 19.931], [2.144, 9.256, 22.722], [6.039, 3.884, 20.939], [6.308, 7.567, 20.937], [8.646, 4.004, 21.078], [1.204, 4.03, 20.976], [9.217, 4.802, 14.367], [10.172, 5.409, 19.208], [0.629, 4.876, 16.488], [3.675, 7.173, 20.498], [5.313, 2.152, 20.142], [1.03, 0.506, 23.011], [8.868, 2.257, 24.112], [10.162, 4.012, 24.48], [10.116, 2.263, 22.526], [6.301, 0.517, 20.868], [7.722, 7.506, 24.535], [1.031, 7.506, 23.008], [8.867, 9.256, 24.11], [2.471, 7.505, 24.534], [10.115, 9.265, 22.524], [10.115, 5.765, 22.525], [3.849, 9.275, 20.417], [0.948, 7.474, 20.9], [5.255, 9.246, 19.107], [2.119, 5.81, 20.375], [2.144, 5.755, 22.721], [0.095, 9.246, 20.054], [6.281, 7.506, 23.01], [3.818, 9.993, 16.857], [6.28, 0.506, 23.009], [7.255, 5.722, 19.337], [7.394, 5.755, 22.724], [10.162, 7.511, 24.481], [2.334, 9.332, 19.211], [3.616, 2.255, 24.112], [4.866, 2.262, 22.528], [4.912, 4.01, 24.483], [4.912, 0.508, 24.482], [4.865, 5.765, 22.526], [6.882, 9.209, 15.328], [0.965, 9.615, 15.437], [7.243, 8.106, 18.037], [4.975, 5.551, 18.335], [7.786, 1.852, 17.225], [3.31, 2.259, 16.847], [9.132, 0.871, 16.23], [3.44, 4.085, 16.331], [3.64, 4.429, 20.404], [0.346, 4.363, 14.829], [5.156, 7.262, 16.656], [0.174, 0.847, 15.185], [6.721, 2.508, 15.857], [6.626, 6.377, 17.642], [0.551, 2.632, 14.979], [0.251, 4.018, 18.07], [1.751, 1.051, 16.69], [5.555, 5.165, 12.458], [2.114, 5.67, 18.449], [1.912, 9.403, 17.112], [6.954, 0.223, 17.726], [0.206, 9.304, 18.084], [4.13, 1.806, 15.183], [7.466, 5.441, 16.264], [1.957, 2.982, 18.355], [2.38, 7.663, 16.637]]}, "structure_after_r2SCAN": {"cell_angstrom": [10.5, 10.5, 30.0], "elements": "O Si O Si O O O Si Si Si Si O O O O O O O Si O O O O O O O O Si Si O O O Si Si Si Si O O O O O Si O Si Si O O Si O O O Si Si Si O O Si O O O O O O O O O O Si Si O O Si O O O Hf Hf O O O O Hf Hf O O Hf O O O Hf Hf O Hf O O O O O O Hf Hf Hf O Hf Hf O O O O O O O O O Hf Hf Hf O O O O Hf Hf O O O Hf O O Hf O Hf Hf O Hf O O O O Hf O O O O O O O O Ta Ta O O O Al O Ta O Ta O Ta O Al O Ta O O O O O O", "tags": "00011100100010000111001100100010110000110000111000011111110011111011111012211122112222122111112111222211121111111112222122222211112121212212222211111111111111111111111111", "positions_angstrom": [[5.39, 8.342, 6.095], [2.246, 3.444, 6.179], [2.34, 6.485, 8.163], [2.462, 9.243, 11.603], [9.207, 5.2, 10.981], [6.36, 8.886, 12.743], [1.194, 2.421, 5.461], [0.856, 8.887, 6.678], [7.918, 4.416, 10.353], [4.861, 2.137, 6.794], [2.404, 6.354, 6.534], [0.125, 1.775, 7.786], [9.585, 9.724, 10.803], [1.341, 10.381, 6.24], [5.27, 7.155, 8.411], [6.27, 3.005, 6.806], [5.158, 4.375, 8.654], [3.362, 3.038, 10.416], [2.446, 1.816, 11.062], [4.903, 6.693, 12.677], [3.773, 2.955, 5.887], [7.704, 4.504, 8.689], [8.934, 8.919, 13.266], [4.175, 4.071, 12.794], [3.962, 6.274, 6.165], [1.108, 8.76, 8.275], [2.428, 8.201, 10.352], [6.443, 4.4, 7.658], [5.823, 9.786, 6.709], [7.312, 9.922, 6.12], [7.344, 0.362, 10.561], [1.628, 7.661, 5.939], [7.868, 5.378, 14.452], [7.017, 1.803, 11.171], [0.986, 2.712, 8.766], [5.941, 8.342, 9.266], [6.418, 5.698, 6.666], [5.719, 9.681, 8.338], [2.894, 0.286, 11.235], [1.026, 9.107, 12.328], [4.353, 1.982, 8.345], [0.433, 1.247, 6.283], [5.031, 0.62, 6.235], [8.786, 10.09, 6.673], [10.027, 9.698, 12.37], [5.091, 8.412, 10.602], [3.622, 8.87, 12.664], [1.553, 7.498, 9.177], [9.752, 8.802, 6.41], [9.444, 0.815, 5.821], [1.853, 4.984, 5.844], [2.462, 4.125, 12.613], [0.248, 5.13, 10.467], [5.015, 8.198, 12.193], [1.859, 4.808, 13.919], [2.106, 2.518, 12.484], [7.478, 8.494, 13.838], [5.761, 2.41, 10.406], [0.121, 3.906, 9.414], [8.699, 10.322, 8.288], [7.537, 8.386, 9.625], [6.598, 5.003, 11.066], [7.612, 6.879, 13.97], [0.397, 6.607, 9.825], [1.278, 1.709, 9.982], [2.088, 3.343, 7.778], [1.569, 4.867, 11.41], [8.322, 9.825, 9.787], [4.664, 3.052, 9.468], [8.19, 2.866, 10.85], [6.544, 1.754, 12.74], [5.295, 6.881, 6.809], [4.685, 2.029, 17.967], [7.768, 0.345, 24.286], [7.44, 9.095, 22.472], [5.269, 5.534, 20.148], [5.557, 2.695, 14.106], [8.934, 7.798, 20.002], [10.209, 0.35, 24.235], [4.912, 9.101, 22.276], [8.891, -0.143, 19.936], [3.466, 5.856, 16.715], [1.078, 3.845, 22.761], [2.517, 3.843, 24.288], [4.959, 7.349, 24.234], [8.914, 5.595, 23.861], [7.408, 2.201, 18.945], [7.768, 3.845, 24.29], [2.191, 2.095, 22.473], [1.897, 2.061, 20.026], [5.692, 9.211, 16.763], [10.429, 2.234, 19.223], [8.891, 1.963, 20.381], [3.618, 0.917, 20.165], [2.518, 0.344, 24.287], [10.188, 0.607, 13.202], [6.544, 4.554, 13.837], [1.004, 0.344, 20.673], [7.44, 2.096, 22.474], [3.663, 5.594, 23.862], [3.664, 9.093, 23.861], [6.328, 3.846, 22.762], [9.169, 3.172, 17.201], [8.977, 5.718, 20.373], [7.31, 9.04, 19.706], [2.19, 9.095, 22.473], [6.088, 3.742, 20.697], [6.345, 7.409, 20.695], [8.7, 3.853, 20.844], [1.264, 3.851, 20.737], [9.277, 4.747, 14.11], [10.334, 5.259, 19.03], [0.605, 4.87, 16.316], [3.695, 7.017, 20.281], [5.372, 1.996, 19.923], [1.077, 0.345, 22.762], [8.914, 2.095, 23.863], [10.209, 3.85, 24.231], [10.163, 2.102, 22.277], [6.329, 0.343, 20.634], [7.769, 7.345, 24.287], [1.078, 7.345, 22.759], [8.914, 9.095, 23.862], [2.518, 7.343, 24.285], [10.162, 9.104, 22.276], [10.162, 5.604, 22.276], [3.869, 9.099, 20.192], [0.983, 7.321, 20.657], [5.269, 9.07, 18.885], [2.14, 5.651, 20.091], [2.19, 5.593, 22.473], [0.135, 9.09, 19.813], [6.328, 7.345, 22.761], [3.844, 9.941, 16.681], [6.327, 0.344, 22.761], [7.323, 5.581, 19.101], [7.441, 5.594, 22.475], [10.209, 7.35, 24.232], [2.362, 9.19, 18.98], [3.663, 2.094, 23.863], [4.913, 2.1, 22.279], [4.958, 3.849, 24.234], [4.959, 0.346, 24.233], [4.912, 5.603, 22.278], [6.942, 9.163, 15.196], [0.976, 9.54, 15.219], [7.3, 8.001, 17.824], [5.031, 5.47, 18.082], [7.802, 1.72, 17.055], [3.373, 2.101, 16.647], [9.16, 0.77, 16.066], [3.584, 3.925, 16.107], [3.679, 4.286, 20.14], [0.369, 4.322, 14.672], [5.241, 7.159, 16.393], [0.213, 0.792, 15.037], [6.722, 2.433, 15.736], [6.703, 6.282, 17.417], [0.574, 2.602, 14.93], [0.288, 3.871, 17.822], [1.778, 0.922, 16.513], [5.571, 5.182, 12.416], [2.264, 5.57, 18.17], [1.939, 9.279, 16.884], [6.963, 0.099, 17.571], [0.23, 9.157, 17.848], [4.156, 1.64, 14.971], [7.627, 5.372, 16.084], [2.02, 2.874, 18.101], [2.457, 7.564, 16.401]]}, "run_times": ["melt and quench of 2 cells with the learned potential PET-MAD, 64 runs (170 atoms): 2,696 to 5,265 s each on 4 vCPUs (AMD EPYC, Intel Xeon).", "r²SCAN relaxation, 128 runs (170 atoms): 122 to 1,030 s each on 16 vCPUs (AMD EPYC, Intel Xeon).", "HSE06 single point, 4 runs (170 atoms): 577 to 1,175 s each on 16 vCPUs (Intel Xeon)."]}